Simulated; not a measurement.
{"formula": "K2AlH4F", "space_group": "P4/mmm", "property": "Bader charges", "method": {"name": "r²SCAN, with Bader's analysis of the density", "program": "our DFT code", "known_error": "In our tests on over 100 crystals, our DFT code's and VASP's mean charges of an element differed by 0.01 e in the median, and by about 0.3 e at most, in perchlorates, where our DFT code's match a calculation with all the electrons."}, "notes": ["A Bader charge is not an oxidation state: in a salt it's usually smaller, and in an alloy it also counts how the atoms share the space.", "Our own script averages the atoms' charges, and gives any maximum of the density on a bond between two like atoms of a non-metal or metalloid to those atoms.", "The remaining notes are on the crystal's structure and ground state.", "The gap in r²SCAN is typically 20 to 30% too narrow, by our tests."], "structure": {"cell": {"a": 5.795, "c": 3.79}, "sites": [["K", "2e", 0, 0.5, 0.5], ["Al", "1a", 0, 0, 0], ["H", "4j", 0.211, 0.211, 0], ["F", "1b", 0, 0, 0.5]], "relaxed_in": "r²SCAN", "starting_structure": "a calculated one, made by putting other elements into a structure from the Materials Project or the Crystallography Open Database and relaxing it with the learned potential PET-OMat"}, "values": {"mean_charges_e": {"K": 0.84, "Al": 2.44, "H": -0.79, "F": -0.96}, "mean_basin_volumes_Å3": {"K": 21.2, "Al": 4.0, "H": 14.6, "F": 13.2}}, "ground_state": {"method": "r²SCAN", "program": "our DFT code", "energy_above_hull_meV_per_atom": 38, "magnetic_order": "none"}, "notes_on_the_results": {"notes": ["The basins leave out 7% of the cell, where the density is under 0.001 electrons per bohr³."]}, "run_times": {"this_property": ["Our DFT code, r²SCAN single point with Bader charges (8 atoms, 300 k-points): 8 s on 4 vCPUs (Intel Xeon)."]}}